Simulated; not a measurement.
{"series": "The coherent twin boundary on (1 1 1) in zinc-blende GaSb, by normal strain", "what_changes": "the normal strain", "about": "These values are gathered from the members' own records, and the series may have further members that aren't given here. A pair of members is compared in the methods that have both. The methods disagree on it if two put it in opposite orders, each by more than any stated margin, and it's otherwise too close to tell if one is within that margin. Signs are counted likewise. A percentage is null where the mean size is within the margin. Agreement between methods doesn't show that they're right.", "quantities": [{"quantity": "the fault's energy, in mJ/m²", "methods_and_checks": [{"for": ["−3% of normal strain", "+3% of normal strain"], "about": "r²SCAN relaxed a member in the DFT code, with plane waves and PAW, and any other functional is a single point on that structure, scaled to its own volume but for HSE06 and TASK. The strain lies along the normal, with the plane's lattice held. Every functional's energy is at r²SCAN's constant normal stress, and counts the work done against that, which is most of the strain's effect, so their agreement on it says little. Against measured intrinsic, I2 and single Shockley faults in 20 semiconductors, the median error was 10% (6 mJ/m²) in r²SCAN, 11% in HSE06, 18% in PBEsol and 29% in LDA. r²SCAN missed by a factor of 1.7 to 4.6 in ZnO, where it was low, and in GaN, InN, BeO, ZnS and ZnSe, where it was high. Other stackings' energies weren't checked. The effect of strain or of carriers hasn't been checked against measurements."}, {"for": ["none"], "about": "r²SCAN relaxed a member in the DFT code, with plane waves and PAW, and any other functional is a single point on that structure, scaled to its own volume but for HSE06 and TASK. Against measured intrinsic, I2 and single Shockley faults in 20 semiconductors, the median error was 10% (6 mJ/m²) in r²SCAN, 11% in HSE06, 18% in PBEsol and 29% in LDA. r²SCAN missed by a factor of 1.7 to 4.6 in ZnO, where it was low, and in GaN, InN, BeO, ZnS and ZnSe, where it was high. Other stackings' energies weren't checked."}], "members": [{"member": "−3% of normal strain", "r2SCAN": 30.3, "HSE06": 26.4, "PBEsol": 27.0, "LDA": 27.7}, {"member": "none", "r2SCAN": 22.8, "HSE06": 20.4, "PBEsol": 21.0, "LDA": 21.7}, {"member": "+3% of normal strain", "r2SCAN": 18.5, "HSE06": 16.9, "PBEsol": 18.1, "LDA": 18.7}], "agreement": {"margin": 2.0, "all methods": {"on_each_member's_sign": {"agree": 3, "disagree": 0}, "on_each_pair's_order": {"agree": 3, "disagree": 0}}, "HSE06 against r2SCAN": {"on_each_member's_sign": {"agree": 3, "disagree": 0}, "on_each_pair's_order": {"agree": 3, "disagree": 0}, "mean_difference": -2.63, "mean_absolute_difference_as_percent_of_the_mean_size": 11.0, "mean_absolute_difference_in_changes_between_members_as_percent_of_their_mean_size": 19.5}, "PBEsol against r2SCAN": {"on_each_member's_sign": {"agree": 3, "disagree": 0}, "on_each_pair's_order": {"agree": 3, "disagree": 0}, "mean_difference": -1.83, "mean_absolute_difference_as_percent_of_the_mean_size": 7.7, "mean_absolute_difference_in_changes_between_members_as_percent_of_their_mean_size": 24.6}, "LDA against r2SCAN": {"on_each_member's_sign": {"agree": 3, "disagree": 0}, "on_each_pair's_order": {"agree": 3, "disagree": 0}, "mean_difference": -1.17, "mean_absolute_difference_as_percent_of_the_mean_size": 5.4, "mean_absolute_difference_in_changes_between_members_as_percent_of_their_mean_size": 23.7}}}, {"quantity": "the narrowing of the gap in the repeated cell, in eV", "methods_and_checks": [{"for": ["−3% of normal strain", "+3% of normal strain"], "about": "Repeating the fault confines an edge that it doesn't bind, which lessens a narrowing or makes it negative. A lone fault has no such part. r²SCAN relaxed a member in the DFT code, with plane waves and PAW, and any other functional is a single point on that structure, scaled to its own volume but for HSE06 and TASK. Against 12 measured falls of an exciton's energy at stacking faults, HSE06's narrowing had a median error of 23% (0.03 eV). It was within 15% for six of seven faults in 4H-SiC and 78% too large for the (4,1) fault, and 31 to 52% too small in GaN, ZnO and GaAs. Other boundaries' levels weren't checked. Cells half as long again moved five narrowings by 0.02 eV (14%) on average, and more than doubled 3C-SiC's, which is polar. The effect of strain or of carriers hasn't been checked against measurements."}, {"for": ["none"], "about": "Repeating the fault confines an edge that it doesn't bind, which lessens a narrowing or makes it negative. A lone fault has no such part. r²SCAN relaxed a member in the DFT code, with plane waves and PAW, and any other functional is a single point on that structure, scaled to its own volume but for HSE06 and TASK. Against 12 measured falls of an exciton's energy at stacking faults, HSE06's narrowing had a median error of 23% (0.03 eV). It was within 15% for six of seven faults in 4H-SiC and 78% too large for the (4,1) fault, and 31 to 52% too small in GaN, ZnO and GaAs. Other boundaries' levels weren't checked. Cells half as long again moved five narrowings by 0.02 eV (14%) on average, and more than doubled 3C-SiC's, which is polar."}], "members": [{"member": "−3% of normal strain", "HSE06": 0.046, "r2SCAN": 0.038, "TASK": 0.044}, {"member": "none", "HSE06": -0.006, "r2SCAN": 0.003, "TASK": 0.002}, {"member": "+3% of normal strain", "HSE06": 0.001, "r2SCAN": 0.0, "TASK": 0.0}], "agreement": {"margin": 0.01, "all methods": {"on_each_member's_sign": {"agree": 1, "disagree": 0, "too_close_to_tell": 2}, "on_each_pair's_order": {"agree": 2, "disagree": 0, "too_close_to_tell": 1}}, "r2SCAN against HSE06": {"on_each_member's_sign": {"agree": 1, "disagree": 0, "too_close_to_tell": 2}, "on_each_pair's_order": {"agree": 2, "disagree": 0, "too_close_to_tell": 1}, "mean_difference": 0.0, "mean_absolute_difference_as_percent_of_the_mean_size": 34.0, "mean_absolute_difference_in_changes_between_members_as_percent_of_their_mean_size": 32.7}, "TASK against HSE06": {"on_each_member's_sign": {"agree": 1, "disagree": 0, "too_close_to_tell": 2}, "on_each_pair's_order": {"agree": 2, "disagree": 0, "too_close_to_tell": 1}, "mean_difference": 0.00167, "mean_absolute_difference_as_percent_of_the_mean_size": 20.8, "mean_absolute_difference_in_changes_between_members_as_percent_of_their_mean_size": 19.2}}}]}